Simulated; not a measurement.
{"formula": "AgPd(SO4)2", "space_group": "C2/m", "property": "relaxed structure and formation energy", "method": {"name": "r²SCAN", "program": "dft", "known_error": "On oxides and halides in our tests, it missed measured formation enthalpies by 0.07 eV per atom and volumes by 1% on average. Its competing phases and elements may have used any of our builds. Put on one zero, their energies agreed within 0.13 meV per atom in nine of ten, but about one magnetic run in fifty ended in another state."}, "notes": ["The hull is built from a list of measured and predicted phases of these elements, in the same method. Most of those were relaxed by a learned potential and then loosely by DFT, which in a few left the potential's cell as it was.", "In our tests the cohesive energies of 22 transition metals missed by 0.4 eV per atom on average, and a compound carries its elements' errors in proportion.", "A label such as O1 counts that element's sites, in the structure's order.", "Through its 6 O, Ag shares edges with 2 Pd, and corners with 6 S. Through its 6 O, Pd shares edges with 2 Ag, and corners with 6 S. Through its 4 O, S shares corners with 3 Ag and 3 Pd.", "Our list of phases has no other structure of this formula, so none was compared.", "Its gap is called direct or indirect in the zone of the magnetic cell, which is twice as large as the crystal's primitive cell and folds its bands.", "r²SCAN can choose the wrong magnetic order, or give one to a crystal that really has none."], "caution": "Some of these results are doubtful; see the notes after them.", "structure": {"cell": {"a": 8.281, "b": 5.158, "c": 7.241, "beta": 88.09}, "sites": [["Ag", "2a", 0, 0, 0], ["Pd", "2c", 0, 0, 0.5], ["S", "4i", 0.3614, 0, 0.7185], ["O", "4i", 0.2643, 0, 0.5548], ["O", "4i", 0.2767, 0, 0.8966], ["O", "8j", 0.0286, 0.2629, 0.2872]], "relaxed_in": "r²SCAN", "before_relaxation": {"source": "a calculated one, made by putting other elements into a structure from the Materials Project or the Crystallography Open Database and relaxing it with the learned potential PET-OMat", "space_group": "C2/m", "cell": {"a": 8.146, "b": 5.387, "c": 7.426, "beta": 91.81}, "sites": [["Ag", "2a", 0, 0, 0], ["Pd", "2c", 0, 0, 0.5], ["S", "4i", 0.3521, 0, 0.7199], ["O", "4i", 0.247, 0, 0.5491], ["O", "4i", 0.2619, 0, 0.8862], ["O", "8j", 0.0394, 0.2723, 0.2845]]}}, "values": {"formation_energy_eV_per_atom": -1.042, "energy_above_hull_meV_per_atom": 0, "cohesive_energy_eV_per_atom": 4.01, "band_gap_eV": 0.35, "gap_is_direct": false, "least_direct_gap_eV": 0.5, "density_g_per_cm3": 4.37, "volume_Å3_per_atom": 12.88, "magnetic_order": "antiferromagnetic", "kind_of_order_is_decided_in_this_method": true, "net_moment_μB_per_formula_unit": 0.0, "dimensions_of_bonding": 3, "is_polar": false, "nearest_neighbours_Å": {"S–O": 1.45, "Pd–O": 2.06, "Ag–O": 2.39}, "neighbours": {"Ag": "6 O (2 at 2.39 and 4 at 2.50 Å)", "Pd": "6 O (4 at 2.06 and 2 at 2.24 Å) [PdO₆ octahedron, angles 82 to 98°]", "S": "4 O (2 at 1.45 and 2 at 1.52 Å)", "O1": "1 S at 1.45 Å and 1 Pd at 2.24 Å (S–O–Pd 136°)", "O2": "1 S at 1.45 Å and 1 Ag at 2.39 Å (S–O–Ag 135°)", "O3": "1 S at 1.52 Å, 1 Pd at 2.06 Å (S–O–Pd 127°) and 1 Ag at 2.50 Å"}, "shortest_distances_of_other_pairs_Å": {"Ag–Pd": 3.62}, "lowest_mixture_of_other_formulas": [{"formula": "PdSO4", "space_group": "P4_2/m", "share_of_atoms": 0.5, "formation_energy_eV_per_atom": -1.07, "structure_is_from": "OQMD"}, {"formula": "AgSO4", "space_group": "C2/c", "share_of_atoms": 0.5, "formation_energy_eV_per_atom": -1.013, "structure_is_from": "the Materials Project"}], "energy_above_that_mixture_meV_per_atom": 0}, "notes_on_the_results": {"notes": ["DFT reaches this structure both by itself and after a learned potential has taken the relaxation's first steps. No distortion of lower symmetry was looked for, except any that an order of spins or orbitals brings, so the crystal may be unstable against one.", "The formation energy is relative to fcc Ag, fcc Pd (ferromagnetic in r²SCAN, unlike the real metal; the moments lower that metal by about 10 meV per Pd atom), orthorhombic S₈ and O₂ molecules.", "Without a U, the gap in r²SCAN of a compound with moments on an open d shell can be several times too narrow."]}, "run_times": {"relaxation_and_ground_state": ["The learned potential PET-MAD, first guess at the structure, which DFT may not use (12 atoms): 11 s on 4 vCPUs (Intel Xeon).", "r²SCAN single point, 3 runs (12 atoms): from 9 s (180 k-points, light settings) to 12 s (63 k-points, spin-polarised) on 4 vCPUs (AMD EPYC), summing to 31 s.", "r²SCAN single point, 13 runs (spin-polarised): from 7 s (12 atoms, 180 k-points, light settings) to 29 s (24 atoms, 288 k-points) on 16 vCPUs (AMD EPYC), summing to 3.1 min.", "r²SCAN relaxation, 4 runs (spin-polarised): from 11 s (12 atoms, 288 k-points, 2 steps) to 25 s (24 atoms, 60 k-points, 7 steps) on 16 vCPUs (AMD EPYC), summing to 80 s.", "r²SCAN single point with band energies, 3 runs (24 atoms, 288 k-points, spin-polarised): from 36 s (bands at 15 k-points) to 69 s (bands at 114 k-points) on 16 vCPUs (AMD EPYC), summing to 2.4 min.", "Together these used 1.9 vCPU-hours."]}}